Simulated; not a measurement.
{"formula": "YMgNi2Ge2", "space_group": "P-3m1", "property": "electric field gradients and quadrupole couplings", "method": {"name": "r²SCAN", "program": "our DFT code", "known_error": "In our tests on 74 crystals, 83 quadrupole couplings of various elements lay typically 10% from the measured ones, and within 25% four times in five, though small ones can be far off."}, "notes": ["The gradients are for atoms at rest. Vzz is the tensor's principal value of largest size. A coupling is the size of eQVzz/h, for the isotope's tabulated quadrupole moment Q (Stone, IAEA, INDC(NDS)-0833, 2021).", "The gradient at Ni is less sure than the known error says. In our repeats of gradients over 0.3 × 10²¹ V/m² that passed our other checks, our DFT code's and VASP's sizes differed by over a quarter at 17 of 48 sites of Ni and 12 of 44 of Ir, against 4% of all others."], "caution": "Some of these results are doubtful; see the notes after them.", "values": {"sites": {"Y": {"Vzz_1e21_V_per_m2": -1.96, "asymmetry": 0.0}, "Mg": {"Vzz_1e21_V_per_m2": 0.68, "asymmetry": 0.0, "Vzz_axis": "along c", "isotope": "25Mg", "quadrupole_coupling_size_MHz": 3.26, "highest_NQR_line_MHz": 0.977}, "Ni": {"Vzz_1e21_V_per_m2": 2.01, "asymmetry": 0.0, "isotope": "61Ni", "quadrupole_coupling_size_MHz": 7.88, "highest_NQR_line_MHz": 3.94}, "Ge": {"Vzz_1e21_V_per_m2": 6.49, "asymmetry": 0.0, "isotope": "73Ge", "quadrupole_coupling_size_MHz": 30.8, "highest_NQR_line_MHz": 5.13}}}, "structure": {"cell": {"a": 4.116, "c": 6.663}, "sites": [["Y", "1a", 0, 0, 0], ["Mg", "1b", 0, 0, 0.5], ["Ni", "2d", "1/3", "2/3", 0.3253], ["Ge", "2d", "1/3", "2/3", 0.7186]], "relaxed_in": "r²SCAN", "starting_structure": "a calculated one from the Alexandria database"}, "ground_state": {"method": "r²SCAN", "program": "our DFT code", "energy_above_hull_meV_per_atom": 10, "magnetic_order": "none"}, "notes_on_the_results": {"notes": ["At Y, Ni and Ge, a coarser mesh of k-points may change the gradient by up to a quarter, or by 0.04 × 10²¹ V/m² where it is small."]}, "run_times": {"this_property": ["Our DFT code, r²SCAN single point with electric field gradients (6 atoms, 5,200 k-points): 15 s on 16 vCPUs (AMD EPYC).", "Our DFT code, r²SCAN single point with electric field gradients (6 atoms, 2,304 k-points): 31 s on 4 vCPUs (AMD EPYC).", "Together these used 6.1 vCPU-minutes."]}}